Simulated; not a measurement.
{"formula": "Ba2AuN", "space_group": "R-3m", "property": "spin–orbit splittings at the band edges", "method": {"name": "r²SCAN with spin–orbit coupling", "program": "dft", "known_error": "In our tests on 11 semiconductors with no atom heavier than tellurium, r²SCAN's split-off energies were typically 5% under the measured ones (in Carrier and Wei, arXiv:cond-mat/0403409), while its gaps are usually too narrow, and its spin splittings have had only one test against measurement (Sakano et al., arXiv:1205.3005)."}, "notes": ["The bands, and so the gap, were made self-consistent with spin–orbit coupling, with no atom moved.", "The crystal has an inversion, which with time reversal keeps every level twofold, so no band's spins are split.", "Coordinates of k are in the reciprocal axes of the conventional cell."], "caution": "The crystal's structure or ground state is in some doubt; see the notes after the results.", "structure": {"cell": {"a": 4.027, "c": 23.524}, "sites": [["Ba", "6c", 0, 0, 0.23], ["Au", "3a", 0, 0, 0], ["N", "3b", 0, 0, 0.5]], "relaxed_in": "r²SCAN+rVV10", "starting_structure": "a calculated one from the Alexandria database"}, "values": {"r²SCAN_gap_without_the_coupling_eV": 0.71, "r²SCAN_gap_with_the_coupling_eV": 0.65, "valence_top_at": "near k = (0.27, 0.27, 1.5)", "conduction_bottom_at": "zone-boundary point k = (0.5, 0, 0.5)", "valence_spin_splitting_meV": 0, "valence_spin_splitting_coefficient_α_eV_Å": 0, "conduction_spin_splitting_meV": 0, "conduction_spin_splitting_coefficient_α_eV_Å": 0}, "ground_state": {"method": "r²SCAN+rVV10", "program": "dft", "energy_above_hull_meV_per_atom": 39, "magnetic_order": "none"}, "notes_on_the_results": {"notes": ["Without the coupling, neither edge is a threefold level that lies clear of the other bands, so no split-off energy is given.", "The remaining notes are on the crystal's structure and ground state.", "At its size, the gap in r²SCAN+rVV10 is typically 20 to 40% too narrow, by our tests, and can be under half the real one."]}, "run_times": {"this_property": ["r²SCAN single point, 2 runs (4 atoms): 8 s (100 k-points) and 9 s (392 k-points) on 4 vCPUs (AMD EPYC).", "r²SCAN single point with band energies, 3 runs (4 atoms, 242 k-points): from 7 s (bands at 19 k-points) to 14 s (bands at 150 k-points) on 4 vCPUs (AMD EPYC), summing to 30 s.", "r²SCAN+SOC single point with band energies (4 atoms, 196 k-points, with a search for the band edges over many further k-points): 9 s on 16 vCPUs (AMD EPYC).", "Together these used 5.5 vCPU-minutes."]}}